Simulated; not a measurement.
{"formula": "LaCuMgSe3", "space_group": "P2_1/m", "property": "lattice thermal conductivity", "of": {"temperature_K": 600}, "method": {"name": "the phonons' Boltzmann equation with three-phonon, four-phonon and isotope scattering, and wave-like tunnelling between branches, on forces from r²SCAN", "program": "The DFT code, phono3py 4.13 and FourPhonon 1.3, with our own scripts for the force constants", "known_error": "In our tests near 300 K, some in PBEsol, crystals that were too anharmonic for this method or had imaginary modes came out at 0.3 to 4 times the measured value."}, "notes": ["The crystal is taken as perfectly ordered, and any mixing of its elements on one kind of site, as in a solid solution, would usually lower the conductivity, and greatly if their masses differ widely.", "An element's sites are numbered in the order in which the structure lists them.", "Wavevectors q are in the reciprocal axes of the conventional cell.", "The remaining notes are on the crystal's structure and ground state.", "r²SCAN puts Cu's and Ag's filled d levels too high, so such a compound's gap is typically 0.6 to 1.1 eV too narrow, and can close."], "caution": "Some of these results are doubtful; see the notes after them.", "structure": {"cell": {"a": 8.068, "b": 4.011, "c": 8.76, "beta": 103.18}, "sites": [["La", "2e", 0.1872, 0.25, 0.2431], ["Cu", "2e", 0.0754, 0.25, 0.577], ["Mg", "2e", 0.6607, 0.25, 0.1537], ["Se", "2e", 0.1022, 0.25, 0.8629], ["Se", "2e", 0.5688, 0.25, 0.8414], ["Se", "2e", 0.7611, 0.25, 0.478]], "relaxed_in": "r²SCAN", "starting_structure": "a calculated one from the Alexandria database"}, "values": {"conductivity_W_per_m_K": null}, "ground_state": {"method": "r²SCAN", "program": "dft", "energy_above_hull_meV_per_atom": 12, "magnetic_order": "none"}, "notes_on_the_results": {"notes": ["The conductivity isn't settled, since at 600 K the calculated widths of its phonons are on average 9.4% of their frequencies, and we trust this perturbation theory only up to 8%. The fitted force constants give no imaginary phonon.", "The solution itself came to 0.98 W/(m K), as a mean over directions. That and the figures below may be far off, and count as no values. In our tests, crystals that were too anharmonic mostly came out at 0.4 to 0.9 times their measured conductivities, but CuI at 4 times. The force constants were fitted to the forces in 118 randomly displaced supercells, with Born charges found by perturbation theory with r²SCAN.", "By direction, the solution came to 0.78 W/(m K) along a, 1.27 along b and 0.91 along c, and its principal values are 0.73, 0.93 and 1.27. The lowest lies 18° from the normal to b and c.", "The heat capacity is 1.78 MJ/(m³ K). In displacements as large as classical thermal motion's, the cubic forces are 30% of the harmonic ones. The strongest bonds set that figure, which says little of a loosely held atom. Over all the modes, most of which carry little heat, the phonons' widths are on average 9.4% of their frequencies. Four-phonon collisions make 14% of the scattering of those that carry the heat.", "Half of the heat is carried by phonons below 35 cm⁻¹, and nine tenths below 115, in a spectrum that reaches 270. Half is carried by free paths of over 11 nm, in modes that hold 0.60% of the heat capacity. Half is carried by phonons that are faster than 2.1 km/s, and half by those that live longer than 4.9 ps. These medians follow whichever modes still carry the heat, so more scattering can raise them.", "By frequency, in steps of 20 cm⁻¹ from zero, the shares of the heat are 19, 37, 19, 9, 4, 3, 3 and 3%, with 3% above 160. By branch, counted from the lowest at each wavevector, the first 6 carry 28, 21, 25, 4, 2 and 3%, and the other 30 together 17%.", "These are the 8 modes with the largest shares of the heat on this mesh of 735 wavevectors, each with its number of equivalent wavevectors, its frequency, speed and lifetime, and their joint share: branch 1 at q = (0, 0, 1/7), ×2, 13 cm⁻¹, 2.2 km/s, 100 ps, 5.0%; branch 3 at q = (1/7, 0, −1/7), ×2, 32 cm⁻¹, 4.2 km/s, 19 ps, 3.3%; branch 1 at q = (1/7, 0, 0), ×2, 14 cm⁻¹, 2.3 km/s, 58 ps, 3.3%; branch 3 at q = (0, 1/15, 0), ×2, 26 cm⁻¹, 4.7 km/s, 15 ps, 3.1%; branch 3 at q = (1/7, 0, 0), ×2, 21 cm⁻¹, 3.2 km/s, 27 ps, 2.9%; branch 3 at q = (0, 1/15, 1/7), ×4, 34 cm⁻¹, 4.2 km/s, 9.0 ps, 2.7%; branch 1 at q = (1/7, 1/15, 0), ×4, 18 cm⁻¹, 2.2 km/s, 31 ps, 2.6%; branch 2 at q = (0, 0, 1/7), ×2, 13 cm⁻¹, 2.3 km/s, 41 ps, 2.1%. The modes nearest Γ also stand for the longer waves that the mesh misses, so their shares, and those of the lowest frequencies, depend on the mesh.", "It would be 14% higher without four-phonon scattering, the same with one isotope of each element, and the same by relaxation times. Tunnelling between modes gives 24% of it, or 0.23 W/(m K), which is left out of the shares of the heat above. Our own correction for the longest sound waves, which phono3py's mesh samples poorly, gives 12% of the conductivity. In grains of 100 nm, whose walls scatter every phonon, it is 0.81 W/(m K), or 83% as much. That includes 0.24 W/(m K) of tunnelling, which was calculated again with the walls' scattering added to the modes' widths. Of the heat in those grains, tunnelling aside, half is carried below 43 cm⁻¹ and nine tenths below 132, and the lowest three branches carry 68%. With tunnelling, the conductivity within such a grain is 0.62 W/(m K) along a, 1.14 along b and 0.70 along c. Tunnelling isn't calculated again for the mean values without four-phonon scattering and with one isotope of each element, but is held at 0.23 W/(m K).", "By the fitted force constants, the lowest optical mode at Γ is 54 cm⁻¹, moving the atoms mostly along a, with 45% of its kinetic energy on Se (33% on Se3), 36% on Cu and 18% on La; and the lowest mode of the waves that double the cell, at q = (1/2, 0, 1/2), is 27 cm⁻¹, with 58% of its kinetic energy on Se (37% on Se3 and 16% on Se2) and 34% on Cu. Under 40 cm⁻¹ the fit can be off by tens of cm⁻¹, and can hide a weak instability. A mode can be low because its atoms are heavy, so these shares needn't show which atom is held most loosely.", "At 600 K its phonons are strongly damped. Heat then also shifts their frequencies, which is left out, and can change the value by a third or more.", "A separate calculation of its harmonic spectrum, by frozen waves, found no imaginary mode at its own wavevectors."]}, "run_times": {"this_property": ["Drawing of randomly displaced supercells: 1 s on 4 vCPUs (AMD EPYC).", "r²SCAN single point, 88 runs: from 10 s (60 atoms, 4 k-points) to 48 s (60 atoms, 18 k-points) on 16 vCPUs (AMD EPYC), summing to 29 min.", "r²SCAN single point, 34 runs: from 26 s to 42 s (both of those: 36 atoms, 2×2×2 k-mesh) on 4 vCPUs (AMD EPYC), summing to 21 min.", "r²SCAN DFPT permittivity and Born charges with their ground state (12 atoms, 80 k-points, further k-points of its own for the field's response): 89 s on 16 vCPUs (AMD EPYC).", "phono3py and FourPhonon, phonon Boltzmann transport with three-phonon scattering and randomly sampled four-phonon processes, after a fit of force constants to given forces (12 atoms, 735 three-phonon q-points): 5.7 min on 16 vCPUs (AMD EPYC).", "Together these used 11 vCPU-hours."]}}